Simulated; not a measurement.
{"what": "Modifying a surface, as before an etch: OH replaced by Br, on hydroxylated monoclinic HfO₂(-111), with 2.3 terminal OH and 2.3 bridging OH per nm²", "coverage": "6 exchanges in the cell, which is 4.6 per nm², or 2 for each (1×1) cell of the unreconstructed face", "series": "The coverage changes, through 1, 2, 4 and 6 in the cell.", "method": "Plane-wave PAW DFT in our DFT code, with a smooth cutoff centred on 570 eV, a Γ-centred 2×2 mesh, a dipole correction, and Gaussian smearing of 0.02 eV, extrapolated to zero. Slabs and gases were relaxed in r²SCAN+rVV10. RPBE, rev-vdW-DF2 and HSE06 are single points on the r²SCAN+rVV10 structures and lattice, and of those only rev-vdW-DF2 has dispersion. The cell keeps the untreated lattice, so a modified layer can be strained. Energies have no zero-point, thermal or spin–orbit terms, and none is a barrier. Each slab's energy had a search for lower electronic states, spin-polarised ones included (a lighter one in HSE06). Each gas is the lowest of a few shapes, in each functional's own lowest spin, which needn't be the measured ground state.", "starting_surface": "Hf₃₆H₁₂O₇₈, over 131.0 Å². The slab was cut from the bulk crystal, with 3 trilayers, of which the lowest is held. Water was split on it, at places that were sought with the learned potential PET-MAD and ranked in r²SCAN+rVV10. Its back has the same ending, which is held too. A terminal OH can lean over to bridge two Hf at almost no change of energy, so an adsorbate can move it. On the like face of ZrO₂ every OH is bridging.", "search": "Basin hopping with short anneals, on the learned potentials PET-MAD-XS and PET-MAD-S (1.6), which have no spin, tried 10,127 structures, with the added atoms on the surface, in its bonds and beneath it. The lowest structures on like materials and with other added elements were also tried here, first on a learned potential. The surface's own atoms could move, but none was added or lost beyond the exchange, which fixes only the net composition. A structure didn't count if a molecule had come off (but for a hydride that hydrogen bonds hold), if two like added atoms had bonded, if one lay among the held atoms, or if it stood over 6 Å above the starting top. DFT calculated 16 of them and relaxed 2, with PET-MAD-S choosing the optimiser's steps. The lowest in this cell needn't be the real surface's form, nor one that it can reach.", "known_errors": "This surface's values haven't been checked against measurements. On elemental metals, r²SCAN+rVV10 overbound 14 measured adatoms by a mean 12% of their bonds (0.41 eV), and RPBE erred by 5%. Against nine measured enthalpies of reactions among main-group gases, the bare electronic energies were off by a mean 2% (0.16 eV) in r²SCAN+rVV10, 8% in RPBE, 5% in rev-vdW-DF2 and 2% in HSE06. Against four of tungsten's fluorides, which also lack spin–orbit coupling, r²SCAN+rVV10 overbound by a mean 7% (0.9 eV). Removal energies haven't been checked against measurements, and aren't etch rates. They can jump by several eV between coverages, with how well the hole heals. Of about 1,600 whose remaining atoms another calculation also reached, a fifth were over 10% lower with the rest in its lowest known form. RPBE's removal energies can be far below the others'. In one test each on Si, TiN and HfO₂, relaxing the slabs in RPBE at its own volume raised them by 1, 5 and 19% (up to 0.65 eV), which closed under a fifth of that difference. A second search, twice as hard and from another seed, ended over 0.05 eV a cell above or below the first in 3 of 78 plain overlayers, and in 33 of 76 rebuilt layers. Those 33 differed by a median 3% of the mean reaction energy (0.04 eV), and four by over 10%. On the same structures and one k-point, VASP differed from our DFT code by a mean 0.7% in both 173 reaction energies (0.01 eV) and 100 removal energies (0.03 eV).", "lowest_structure_in_r²SCAN+rVV10": "The added atoms lie on the surface, and break none of its back bonds.", "reaction_energies_eV (negative is downhill)": [{"reaction": "OH(surface) + HBr(g) → Br(surface) + H₂O(g)", "mean_from_the_starting_surface": {"r²SCAN+rVV10": -0.31, "RPBE": -0.12, "rev-vdW-DF2": -0.24, "HSE06": -0.26}, "methods_on_its_sign": "they agree", "mean_from_4_to_6_in_the_cell": {"r²SCAN+rVV10": 0.03, "RPBE": 0.18, "rev-vdW-DF2": 0.06, "HSE06": 0.08}}, {"reaction": "OH(surface) + 1/2 Br₂(g) → Br(surface) + 1/2 O₂(g) + 1/2 H₂(g)", "mean_from_the_starting_surface": {"r²SCAN+rVV10": 1.65, "RPBE": 1.76, "rev-vdW-DF2": 1.74, "HSE06": 1.82}, "methods_on_its_sign": "they agree"}], "taking_off_an_atom": {"about": "The energy to take one atom of the surface into the gas, alone or with ligands from within 5 Å. PET-MAD-S ranked up to 12 unlike atoms that have enough within that reach, mostly with only their own and the nearest others, and DFT relaxed what the easiest of those left behind. That had no further search, so each value is an upper bound on its reaction's energy in this cell. A lone atom was taken from a modified site. Bonds and moves are net changes, since a like atom can drop into the hole. Only these products were tried.", "from_this_surface": [{"leaves_as": "HfBr₄(g)", "its_unpaired_electrons_in_r²SCAN+rVV10": 0, "energy_eV": {"r²SCAN+rVV10": 8.15, "RPBE": 3.43, "rev-vdW-DF2": 6.97, "HSE06": 6.25}, "methods_on_the_sign": "they agree", "bonds_cut": {"Hf–O": 6, "Hf–Br": 8}, "its_ligands": "It had none of its 4 ligands, and took 4 from other atoms.", "atoms_tried": 1, "largest_move_of_the_rest_Å": 1.31}]}, "the_modified_layer": {"about": "All in r²SCAN+rVV10, as means over each group. For the surface's own atoms, two numbers are the values before and after the modification. Bonds are judged by distance. A back bond joins two of the starting surface's atoms, other than H and terminal groups, and counts as broken once it's 25% longer or another atom has gone into it. ICOHP (more negative for a stronger covalent bond, and not a bond energy) and the bond order ICOBI come from our DFT code's own, still provisional projection, and compare only between bonds of the same elements. Bader's charges are left out where their basins are in doubt. Löwdin's depend on the projection, and show only trends.", "added_atoms": [{"atoms": "6 Br, bonded to 2 Hf", "height_over_those_Å": 2.14, "Bader_charge_e": -0.65, "Löwdin_charge_e": -0.27, "Br–Hf": {"length_Å": 2.799, "range_Å": [2.66, 3.04], "ICOHP_eV": -2.86, "ICOBI": 0.49}}], "lowest_and_highest_added_atom_over_the_starting_top_Å": [-0.41, -0.15], "mean_distance_to_the_nearest_like_added_atom_Å": {"Br": 3.62}, "the_surface's_atoms": [{"atoms": "6 Hf, bonded to 1 Br of the added atoms", "rise_Å": -0.08, "Bader_charge_e": [2.72, 2.67], "change_of_Löwdin_charge_e": -0.09, "back_bonds_an_atom": {"before": 6.5, "kept": 6.0, "lost_in_the_exchange": 0.5}, "kept_back_bonds": {"to": "O", "length_Å": [2.165, 2.137], "ICOHP_eV": [-4.22, -4.42], "ICOBI": [0.505, 0.532]}}, {"atoms": "3 Hf, bonded to 2 Br of the added atoms", "rise_Å": 0.13, "Bader_charge_e": [2.72, 2.66], "change_of_Löwdin_charge_e": -0.15, "back_bonds_an_atom": {"before": 6.0, "kept": 5.0, "lost_in_the_exchange": 1.0}, "kept_back_bonds": {"to": "O", "length_Å": [2.111, 2.12], "ICOHP_eV": [-4.91, -4.66], "ICOBI": [0.606, 0.579]}}], "broken_back_bonds_in_the_cell": 0}, "levels_eV": {"about": "The edges are the highest filled and lowest empty levels on the mesh, from the vacuum over the top face. The whole slab's are often states of its untreated back, so the upper half's take only levels with a third or more of their weight above about the starting slab's middle, and can jump by 1 eV or more as a level crosses that share. They are a thin slab's, which may be surface states, and aren't the bulk's ionisation energy or electron affinity.", "edges": {"r²SCAN+rVV10": {"before": {"whole_slab": [-7.01, -2.14], "upper_half": [-7.01, -2.14]}, "after": {"whole_slab": [-7.14, -3.27], "upper_half": [-7.14, -3.24]}}, "HSE06": {"before": {"whole_slab": [-7.74, -1.76], "upper_half": [-7.74, -1.76]}, "after": {"whole_slab": [-7.67, -2.87], "upper_half": [-7.67, -2.8]}}}, "rise_of_the_vacuum_level_over_the_held_atoms'_potential": {"r²SCAN+rVV10": 1.14, "RPBE": 1.11, "rev-vdW-DF2": 1.04, "HSE06": 1.13}}, "other_structures": {"others_that_r²SCAN+rVV10_relaxed_to_within_0.01_to_0.2_eV_a_cell": 0, "some_with_other_sites_or_bonds (which needn't be the next lowest)": [{"r²SCAN+rVV10_energy_above_this_one_eV_a_cell": 1.22, "added_atoms": "4 Br bonded to 2 Hf; 1 Br bonded to 1 Hf; 1 Br bonded to 3 Hf. Broken bonds of the surface's own: 1."}]}, "structure": {"about": "Relaxed in r²SCAN+rVV10, in Cartesian Å, and without its 81 deepest atoms.", "cell": [[11.87, 0.0, 0.0], [-4.945, 11.033, 0.0], [0.0, 0.0, 31.0]], "added": ["Br 2.69 6.67 13.14", "Br -2.91 10.35 13.14", "Br 8.30 3.00 13.14", "Br 0.46 2.57 12.88", "Br 1.12 9.92 12.88", "Br 6.72 6.25 12.88"], "others": ["O -2.30 5.40 11.48", "O 3.96 9.08 11.48", "O 3.30 1.72 11.48", "Hf -1.33 3.54 11.16", "Hf -0.67 10.89 11.16", "Hf 4.93 7.22 11.16", "O 4.10 5.18 11.14", "O -1.50 8.86 11.14", "O 9.71 1.50 11.14", "O 0.12 5.10 11.08", "O 5.73 1.42 11.08", "O 6.39 8.77 11.08", "Hf 4.54 3.23 10.77", "Hf 5.20 10.59 10.77", "Hf -1.07 6.91 10.77", "Hf 7.65 1.99 10.71", "Hf 2.04 5.66 10.71", "Hf -3.56 9.34 10.71", "O 6.51 3.81 10.63", "O 0.90 7.49 10.63", "O 0.24 0.13 10.63", "Hf 2.18 9.06 10.45", "Hf 7.78 5.38 10.45", "Hf 1.52 1.70 10.45", "O 2.39 3.67 10.06", "O -3.21 7.35 10.06", "O 3.05 11.03 10.06", "O 8.88 3.59 9.87", "O -2.33 10.94 9.87", "O 3.27 7.27 9.87", "O -0.21 2.73 9.66", "O 0.45 10.09 9.66", "O 6.05 6.41 9.66"]}, "run_times": ["r²SCAN+rVV10 relaxation of the starting surface in our DFT code, with other functionals' single points (126 atoms): 916 s on 16 vCPUs (AMD EPYC).", "r²SCAN+rVV10 relaxations of a gas in our DFT code, with other functionals' single points, 6 runs (2 to 5 atoms): 29 to 800 s each on 8 vCPUs (AMD EPYC).", "r²SCAN+rVV10 relaxations with the treatment undone, in our DFT code (126 atoms): 637 s on 16 vCPUs (AMD EPYC).", "HSE06 single points in our DFT code, from r²SCAN+rVV10's states (126 atoms): 82 s on one H100.", "basin hopping on the learned potentials PET-MAD-XS and PET-MAD-S (1.6), 2 runs (120 atoms): 1,388 to 1,921 s each on 16 vCPUs (AMD EPYC, Intel Xeon).", "r²SCAN+rVV10 relaxations of a coverage's candidates in our DFT code, with other functionals' single points (120 atoms): 3,962 s on 16 vCPUs (AMD EPYC).", "relaxations with a learned potential, and not DFT, 2 runs (120 atoms): 1 s each on one shared H100.", "r²SCAN+rVV10 relaxations of the surfaces that products leave behind, in our DFT code, with other functionals' single points (115 atoms): 1,834 s on 16 vCPUs (Intel Xeon).", "HSE06 single points in our DFT code, from r²SCAN+rVV10's states (120 atoms): 113 s on one H200."]}